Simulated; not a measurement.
{"formula": "La2Pd4AlGe3", "space_group": "P-4m2", "property": "Bader charges", "method": {"name": "r²SCAN, with Bader's analysis of the density", "program": "our DFT code", "known_error": "In our tests on over 100 crystals, our DFT code's and VASP's mean charges of an element differed by 0.01 e in the median, and by about 0.3 e at most, in perchlorates, where our DFT code's match a calculation with all the electrons."}, "notes": ["Sites are numbered by element in the order of the structure's list, and are given only where an element's atoms differ by 0.05 e or more.", "A Bader charge is not an oxidation state: in a salt it's usually smaller, and in an alloy it also counts how the atoms share the space.", "Our own script averages the atoms' charges, and gives any maximum of the density on a bond between two like atoms of a non-metal or metalloid to those atoms.", "Electrons between the atoms, as in an electride, count as an atom's unless the density has a maximum there."], "values": {"mean_charges_e": {"La": 1.6, "Pd": -1.06, "Al": 1.47, "Ge": -0.14}, "charges_of_unlike_sites_e": {"Pd1": -0.61, "Pd2": -0.6, "Pd3": -1.53, "Ge1": -0.17, "Ge2": -0.12}, "mean_basin_volumes_Å3": {"La": 21.6, "Pd": 21.8, "Al": 9.6, "Ge": 18.0}}, "structure": {"cell": {"a": 4.343, "c": 10.303}, "sites": [["La", "2g", 0, 0.5, 0.2487], ["Pd", "1a", 0, 0, 0], ["Pd", "1b", 0.5, 0.5, 0], ["Pd", "2g", 0, 0.5, 0.6275], ["Al", "1c", 0.5, 0.5, 0.5], ["Ge", "1d", 0, 0, 0.5], ["Ge", "2g", 0, 0.5, 0.8711]], "relaxed_in": "r²SCAN", "starting_structure": "a calculated one from the Alexandria database"}, "ground_state": {"method": "r²SCAN", "program": "our DFT code", "energy_above_hull_meV_per_atom": 31, "magnetic_order": "none"}, "run_times": {"this_property": ["Our DFT code, r²SCAN single point with Bader charges (10 atoms, 432 k-points): 44 s on 4 vCPUs (AMD EPYC)."]}}